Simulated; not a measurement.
{"material": "amorphous Ti₀.₆Zn₀.₄O₁.₆ on GaN", "family": "amorphous insulators on GaN and silicon carbide", "design": {"channel": "GaN", "host": "Ti", "guest": "Zn", "share": 0.4, "nitrogen": 0}, "what": "one periodic stack of amorphous Ti₀.₆Zn₀.₄O₁.₆ and GaN(0001), with two interfaces", "formula": "Ga120Ti27Zn18H18N120O81", "method": "Quenched from the melt with the learned potential PET-MAD, and partly relaxed in r²SCAN with the channel's inner planes held. The barriers use this stack's line-up, HSE06 edges for the channel, and dielectric-dependent PBE0 edges for the vibrating glass. The channel is two mirrored halves, whose backs are capped with hydrogen and face each other across a gap.", "check_against_measurements": {"summary": "Barriers for holes were compared with 18 photoemission values from three groups, mostly of simple oxides on GaN. A change of insulator within one group's values was 0.63 eV off, against 1.03 eV for predicting no change, but among the metal oxides alone it was hardly better than predicting no change. Barriers for electrons failed the same check (1.6 eV off, no better than no change), and oxynitrides, the interface's own dipole and the other properties are unchecked.", "properties": {"barrier for holes": {"bar": "missed, with an error in a change of 0.63 eV, where 0.5 was allowed and predicting no change gives 1.03", "least_change_taken_as_resolved": "0.65 eV"}}, "failed": {"barrier for electrons": "an error in a change of 1.63 eV, against a bar of 0.50 and 1.60 for predicting no change"}}, "caveats": ["The hybrid's gaps of these glasses can miss those of real films by about 2 eV either way. Silica's is 9.9 eV against a measured 8.9 (Afanas'ev and Stesmans, 2000), and MgO's barriers on GaN are 2.3 eV for holes and 0.1 for electrons, against a measured 1.2 and 2.8 (Supardan and colleagues, 2019)."], "caution": "Some of these results are doubtful; see the notes after them.", "against_photoemission": "This very pair wasn't compared. In the check's TiO₂ on GaN, the insulator's conduction edge over the channel's valence edge is 0.53 eV above one group's measured value, and the barrier for holes is 0.34 eV above one group's measured value. This design may miss by another amount.", "quench_ps": 14.7, "barriers_ev": {"electrons": 1.081, "holes": 0.695}, "r2scan_gap_at_one_k_point_ev": 2.309, "largest_force_left_ev_angstrom": 0.372, "structure_from_learned_potential": {"lattice_angstrom": [[9.567, 5.524, 0.0], [-9.567, 5.524, 0.0], [0.0, 0.0, 47.179]], "sites_fractional": [["Ga", 0.9992, 0.5047, 0.5937], ["Ga", 0.168, 0.8388, 0.5955], ["Ga", 0.0046, 0.0081, 0.5949], ["Ga", 0.1681, 0.3396, 0.5936], ["Ga", 0.3334, 0.6697, 0.5961], ["Ga", 0.3363, 0.1716, 0.5932], ["Ga", 0.4985, 0.5021, 0.5945], ["Ga", 0.665, 0.8328, 0.595], ["Ga", 0.5002, 0.9973, 0.5955], ["Ga", 0.668, 0.3364, 0.5927], ["Ga", 0.8291, 0.6674, 0.5933], ["Ga", 0.8315, 0.1702, 0.5959], ["N", 0.1686, 0.6724, 0.5819], ["N", 0.3353, 0.0019, 0.5814], ["N", 0.1693, 0.1727, 0.5803], ["N", 0.3339, 0.5053, 0.5808], ["N", 0.499, 0.8316, 0.5809], ["N", 0.5015, 0.3378, 0.5807], ["N", 0.664, 0.6674, 0.5802], ["N", 0.834, 0.0031, 0.5828], ["N", 0.6651, 0.1663, 0.5815], ["N", 0.8335, 0.5033, 0.5796], ["N", 0.9996, 0.8368, 0.5823], ["N", 0.9975, 0.3359, 0.5815], ["Ga", 0.1678, 0.6678, 0.5401], ["Ga", 0.3339, 0.9997, 0.5399], ["Ga", 0.1671, 0.1677, 0.5393], ["Ga", 0.3338, 0.5014, 0.5397], ["Ga", 0.4997, 0.8325, 0.5399], ["Ga", 0.5001, 0.3342, 0.5393], ["Ga", 0.6659, 0.6665, 0.5393], ["Ga", 0.8334, 0.0003, 0.5404], ["Ga", 0.6663, 0.1659, 0.5399], ["Ga", 0.8335, 0.5005, 0.5389], ["Ga", 0.0003, 0.8339, 0.5401], ["Ga", 0.9993, 0.3334, 0.5398], ["N", 0.0, 0.5, 0.5261], ["N", 0.1667, 0.8333, 0.5261], ["N", 0.0, 0.0, 0.5261], ["N", 0.1667, 0.3333, 0.5261], ["N", 0.3333, 0.6667, 0.5261], ["N", 0.3333, 0.1667, 0.5261], ["N", 0.5, 0.5, 0.5261], ["N", 0.6667, 0.8333, 0.5261], ["N", 0.5, 0.0, 0.5261], ["N", 0.6667, 0.3333, 0.5261], ["N", 0.8333, 0.6667, 0.5261], ["N", 0.8333, 0.1667, 0.5261], ["Ga", 0.0, 0.5, 0.4846], ["Ga", 0.1667, 0.8333, 0.4846], ["Ga", 0.0, 0.0, 0.4846], ["Ga", 0.1667, 0.3333, 0.4846], ["Ga", 0.3333, 0.6667, 0.4846], ["Ga", 0.3333, 0.1667, 0.4846], ["Ga", 0.5, 0.5, 0.4846], ["Ga", 0.6667, 0.8333, 0.4846], ["Ga", 0.5, 0.0, 0.4846], ["Ga", 0.6667, 0.3333, 0.4846], ["Ga", 0.8333, 0.6667, 0.4846], ["Ga", 0.8333, 0.1667, 0.4846], ["N", 0.1667, 0.6667, 0.471], ["N", 0.3333, 1.0, 0.471], ["N", 0.1667, 0.1667, 0.471], ["N", 0.3333, 0.5, 0.471], ["N", 0.5, 0.8333, 0.471], ["N", 0.5, 0.3333, 0.471], ["N", 0.6667, 0.6667, 0.471], ["N", 0.8333, 1.0, 0.471], ["N", 0.6667, 0.1667, 0.471], ["N", 0.8333, 0.5, 0.471], ["N", 0.0, 0.8333, 0.471], ["N", 1.0, 0.3333, 0.471], ["Ga", 0.1667, 0.6667, 0.4296], ["Ga", 0.3333, 1.0, 0.4296], ["Ga", 0.1667, 0.1667, 0.4296], ["Ga", 0.3333, 0.5, 0.4296], ["Ga", 0.5, 0.8333, 0.4296], ["Ga", 0.5, 0.3333, 0.4296], ["Ga", 0.6667, 0.6667, 0.4296], ["Ga", 0.8333, 1.0, 0.4296], ["Ga", 0.6667, 0.1667, 0.4296], ["Ga", 0.8333, 0.5, 0.4296], ["Ga", 0.0, 0.8333, 0.4296], ["Ga", 1.0, 0.3333, 0.4296], ["N", 0.0, 0.5, 0.416], ["N", 0.1667, 0.8333, 0.416], ["N", 0.0, 0.0, 0.416], ["N", 0.1667, 0.3333, 0.416], ["N", 0.3333, 0.6667, 0.416], ["N", 0.3333, 0.1667, 0.416], ["N", 0.5, 0.5, 0.416], ["N", 0.6667, 0.8333, 0.416], ["N", 0.5, 0.0, 0.416], ["N", 0.6667, 0.3333, 0.416], ["N", 0.8333, 0.6667, 0.416], ["N", 0.8333, 0.1667, 0.416], ["Ga", 0.0, 0.5, 0.3745], ["Ga", 0.1667, 0.8333, 0.3745], ["Ga", 0.0, 0.0, 0.3745], ["Ga", 0.1667, 0.3333, 0.3745], ["Ga", 0.3333, 0.6667, 0.3745], ["Ga", 0.3333, 0.1667, 0.3745], ["Ga", 0.5, 0.5, 0.3745], ["Ga", 0.6667, 0.8333, 0.3745], ["Ga", 0.5, 0.0, 0.3745], ["Ga", 0.6667, 0.3333, 0.3745], ["Ga", 0.8333, 0.6667, 0.3745], ["Ga", 0.8333, 0.1667, 0.3745], ["N", 0.1667, 0.6667, 0.3609], ["N", 0.3333, 1.0, 0.3609], ["N", 0.1667, 0.1667, 0.3609], ["N", 0.3333, 0.5, 0.3609], ["N", 0.5, 0.8333, 0.3609], ["N", 0.5, 0.3333, 0.3609], ["N", 0.6667, 0.6667, 0.3609], ["N", 0.8333, 1.0, 0.3609], ["N", 0.6667, 0.1667, 0.3609], ["N", 0.8333, 0.5, 0.3609], ["N", 0.0, 0.8333, 0.3609], ["N", 1.0, 0.3333, 0.3609], ["H", 0.3333, 1.0, 0.3393], ["H", 0.1667, 0.1667, 0.3393], ["H", 0.3333, 0.5, 0.3393], ["H", 0.5, 0.8333, 0.3393], ["H", 0.6667, 0.6667, 0.3393], ["H", 0.6667, 0.1667, 0.3393], ["H", 0.8333, 0.5, 0.3393], ["H", 0.0, 0.8333, 0.3393], ["H", 1.0, 0.3333, 0.3393], ["Ga", 0.0024, 0.5039, 0.0017], ["Ga", 0.1698, 0.8336, 0.0024], ["Ga", 0.0007, 0.9985, 0.0019], ["Ga", 0.1664, 0.3297, 0.9998], ["Ga", 0.3343, 0.6673, 0.0005], ["Ga", 0.3317, 0.1654, 0.0008], ["Ga", 0.4957, 0.4993, 0.9962], ["Ga", 0.669, 0.8338, 0.9993], ["Ga", 0.5004, 0.0004, 0.0011], ["Ga", 0.665, 0.3297, 0.0009], ["Ga", 0.8295, 0.6632, 0.9991], ["Ga", 0.8333, 0.1681, 0.0007], ["N", 0.1698, 0.6674, 0.0153], ["N", 0.3352, 0.002, 0.015], ["N", 0.1662, 0.165, 0.0148], ["N", 0.332, 0.4986, 0.0129], ["N", 0.5029, 0.8335, 0.0131], ["N", 0.499, 0.3352, 0.0123], ["N", 0.6639, 0.6646, 0.0122], ["N", 0.8333, 0.0003, 0.0137], ["N", 0.6673, 0.1655, 0.0146], ["N", 0.8315, 0.4995, 0.0137], ["N", 0.9967, 0.8284, 0.0138], ["N", 0.001, 0.3341, 0.013], ["Ga", 0.1675, 0.6667, 0.0558], ["Ga", 0.3338, 0.0006, 0.0557], ["Ga", 0.1671, 0.1668, 0.0555], ["Ga", 0.3337, 0.4997, 0.0544], ["Ga", 0.5006, 0.8334, 0.0548], ["Ga", 0.5, 0.3344, 0.0543], ["Ga", 0.6658, 0.6658, 0.0541], ["Ga", 0.8329, 0.9997, 0.0551], ["Ga", 0.6669, 0.1667, 0.0555], ["Ga", 0.8333, 0.5006, 0.055], ["Ga", 0.9991, 0.8322, 0.0551], ["Ga", 0.0006, 0.3332, 0.0549], ["N", 0.0, 0.5, 0.0686], ["N", 0.1667, 0.8333, 0.0686], ["N", 0.0, 0.0, 0.0686], ["N", 0.1667, 0.3333, 0.0686], ["N", 0.3333, 0.6667, 0.0686], ["N", 0.3333, 0.1667, 0.0686], ["N", 0.5, 0.5, 0.0686], ["N", 0.6667, 0.8333, 0.0686], ["N", 0.5, 0.0, 0.0686], ["N", 0.6667, 0.3333, 0.0686], ["N", 0.8333, 0.6667, 0.0686], ["N", 0.8333, 0.1667, 0.0686], ["Ga", 0.0, 0.5, 0.1101], ["Ga", 0.1667, 0.8333, 0.1101], ["Ga", 0.0, 0.0, 0.1101], ["Ga", 0.1667, 0.3333, 0.1101], ["Ga", 0.3333, 0.6667, 0.1101], ["Ga", 0.3333, 0.1667, 0.1101], ["Ga", 0.5, 0.5, 0.1101], ["Ga", 0.6667, 0.8333, 0.1101], ["Ga", 0.5, 0.0, 0.1101], ["Ga", 0.6667, 0.3333, 0.1101], ["Ga", 0.8333, 0.6667, 0.1101], ["Ga", 0.8333, 0.1667, 0.1101], ["N", 0.1667, 0.6667, 0.1237], ["N", 0.3333, 1.0, 0.1237], ["N", 0.1667, 0.1667, 0.1237], ["N", 0.3333, 0.5, 0.1237], ["N", 0.5, 0.8333, 0.1237], ["N", 0.5, 0.3333, 0.1237], ["N", 0.6667, 0.6667, 0.1237], ["N", 0.8333, 1.0, 0.1237], ["N", 0.6667, 0.1667, 0.1237], ["N", 0.8333, 0.5, 0.1237], ["N", 0.0, 0.8333, 0.1237], ["N", 1.0, 0.3333, 0.1237], ["Ga", 0.1667, 0.6667, 0.1651], ["Ga", 0.3333, 1.0, 0.1651], ["Ga", 0.1667, 0.1667, 0.1651], ["Ga", 0.3333, 0.5, 0.1651], ["Ga", 0.5, 0.8333, 0.1651], ["Ga", 0.5, 0.3333, 0.1651], ["Ga", 0.6667, 0.6667, 0.1651], ["Ga", 0.8333, 1.0, 0.1651], ["Ga", 0.6667, 0.1667, 0.1651], ["Ga", 0.8333, 0.5, 0.1651], ["Ga", 0.0, 0.8333, 0.1651], ["Ga", 1.0, 0.3333, 0.1651], ["N", 0.0, 0.5, 0.1787], ["N", 0.1667, 0.8333, 0.1787], ["N", 0.0, 0.0, 0.1787], ["N", 0.1667, 0.3333, 0.1787], ["N", 0.3333, 0.6667, 0.1787], ["N", 0.3333, 0.1667, 0.1787], ["N", 0.5, 0.5, 0.1787], ["N", 0.6667, 0.8333, 0.1787], ["N", 0.5, 0.0, 0.1787], ["N", 0.6667, 0.3333, 0.1787], ["N", 0.8333, 0.6667, 0.1787], ["N", 0.8333, 0.1667, 0.1787], ["Ga", 0.0, 0.5, 0.2202], ["Ga", 0.1667, 0.8333, 0.2202], ["Ga", 0.0, 0.0, 0.2202], ["Ga", 0.1667, 0.3333, 0.2202], ["Ga", 0.3333, 0.6667, 0.2202], ["Ga", 0.3333, 0.1667, 0.2202], ["Ga", 0.5, 0.5, 0.2202], ["Ga", 0.6667, 0.8333, 0.2202], ["Ga", 0.5, 0.0, 0.2202], ["Ga", 0.6667, 0.3333, 0.2202], ["Ga", 0.8333, 0.6667, 0.2202], ["Ga", 0.8333, 0.1667, 0.2202], ["N", 0.1667, 0.6667, 0.2338], ["N", 0.3333, 1.0, 0.2338], ["N", 0.1667, 0.1667, 0.2338], ["N", 0.3333, 0.5, 0.2338], ["N", 0.5, 0.8333, 0.2338], ["N", 0.5, 0.3333, 0.2338], ["N", 0.6667, 0.6667, 0.2338], ["N", 0.8333, 1.0, 0.2338], ["N", 0.6667, 0.1667, 0.2338], ["N", 0.8333, 0.5, 0.2338], ["N", 0.0, 0.8333, 0.2338], ["N", 1.0, 0.3333, 0.2338], ["H", 0.3333, 1.0, 0.2554], ["H", 0.1667, 0.1667, 0.2554], ["H", 0.3333, 0.5, 0.2554], ["H", 0.5, 0.8333, 0.2554], ["H", 0.6667, 0.6667, 0.2554], ["H", 0.6667, 0.1667, 0.2554], ["H", 0.8333, 0.5, 0.2554], ["H", 0.0, 0.8333, 0.2554], ["H", 1.0, 0.3333, 0.2554], ["Ti", 0.8105, 0.0136, 0.9394], ["Ti", 0.4858, 0.7302, 0.8105], ["O", 0.7836, 0.7718, 0.6829], ["O", 0.4925, 0.6618, 0.6745], ["O", 0.9843, 0.4983, 0.8514], ["O", 0.3758, 0.0617, 0.7363], ["O", 0.2126, 0.2673, 0.9099], ["O", 0.3628, 0.9972, 0.7933], ["O", 0.3116, 0.1457, 0.9614], ["O", 0.3181, 0.85, 0.9195], ["Ti", 0.9149, 0.3822, 0.819], ["Ti", 0.6783, 0.1999, 0.9336], ["O", 0.2199, 0.4229, 0.7485], ["Zn", 0.0104, 0.8281, 0.9477], ["O", 0.1737, 0.364, 0.6323], ["O", 0.9821, 0.4456, 0.7383], ["Zn", 0.3119, 0.4829, 0.9347], ["O", 0.3274, 0.6756, 0.9613], ["O", 0.6833, 0.3502, 0.6317], ["O", 0.1944, 0.2851, 0.8024], ["O", 0.3896, 0.8516, 0.6854], ["Ti", 0.9638, 0.5232, 0.7051], ["O", 0.2199, 0.7641, 0.8669], ["O", 0.8564, 0.6059, 0.7234], ["O", 0.1579, 0.1388, 0.7341], ["O", 0.1749, 0.8622, 0.636], ["O", 0.6061, 0.8046, 0.7832], ["Zn", 0.7016, 0.7447, 0.7577], ["O", 0.1714, 0.2384, 0.8519], ["O", 0.6924, 0.8448, 0.959], ["O", 0.1811, 0.8399, 0.9639], ["Ti", 0.66, 0.4963, 0.7173], ["O", 0.9538, 0.6612, 0.6761], ["O", 0.9191, 0.2171, 0.817], ["O", 0.6711, 0.0153, 0.9193], ["O", 0.6841, 0.9827, 0.6809], ["O", 0.9299, 0.0302, 0.8564], ["Ti", 0.3605, 0.0234, 0.9394], ["O", 0.9482, 0.1795, 0.6907], ["O", 0.0162, 0.5408, 0.9635], ["Zn", 0.1411, 0.292, 0.7152], ["Zn", 0.0329, 0.2032, 0.6526], ["O", 0.5077, 0.1503, 0.918], ["O", 0.4542, 0.4791, 0.8615], ["O", 0.8702, 0.8788, 0.7326], ["O", 0.0522, 0.0498, 0.6334], ["Zn", 0.4255, 0.1625, 0.7729], ["O", 0.619, 0.3336, 0.7318], ["O", 0.986, 0.5414, 0.6317], ["Ti", 0.1666, 0.6465, 0.8382], ["O", 0.4783, 0.3418, 0.7834], ["O", 0.2357, 0.711, 0.7551], ["O", 0.5115, 0.9634, 0.6331], ["Ti", 0.2284, 0.831, 0.7865], ["O", 0.8237, 0.6609, 0.9582], ["O", 0.0007, 0.9947, 0.9627], ["Zn", 0.9905, 0.4466, 0.8924], ["O", 0.8084, 0.3557, 0.915], ["Zn", 0.5131, 0.2683, 0.6567], ["Ti", 0.157, 0.8379, 0.8947], ["Ti", 0.946, 0.7876, 0.8025], ["O", 0.6507, 0.8013, 0.6336], ["O", 0.0353, 0.8676, 0.875], ["Ti", 0.1875, 0.0225, 0.6522], ["O", 0.2389, 0.5249, 0.8474], ["O", 0.7228, 0.7307, 0.8942], ["O", 0.1775, 0.3041, 0.9613], ["Ti", 0.8693, 0.8492, 0.8672], ["Zn", 0.8387, 0.9696, 0.6991], ["O", 0.8375, 0.7559, 0.8356], ["Zn", 0.487, 0.8353, 0.9274], ["Zn", 0.2648, 0.7726, 0.7158], ["O", 0.9757, 0.9832, 0.7993], ["O", 0.3437, 0.1686, 0.6323], ["O", 0.4884, 0.5185, 0.9575], ["O", 0.3274, 0.1207, 0.6828], ["O", 0.6858, 0.3225, 0.9626], ["Ti", 0.0365, 0.1495, 0.8203], ["Ti", 0.5095, 0.8506, 0.661], ["O", 0.1265, 0.8413, 0.7176], ["Zn", 0.1622, 0.6859, 0.654], ["Ti", 0.3313, 0.4995, 0.6554], ["Ti", 0.3041, 0.4174, 0.8359], ["O", 0.0641, 0.9703, 0.6846], ["O", 0.4781, 0.4973, 0.6343], ["Ti", 0.8233, 0.5087, 0.6505], ["O", 0.1608, 0.5322, 0.9168], ["O", 0.3185, 0.6621, 0.6365], ["Ti", 0.1337, 0.5171, 0.7605], ["O", 0.6419, 0.4813, 0.6765], ["O", 0.4988, 0.0164, 0.9625], ["Zn", 0.6517, 0.6656, 0.9389], ["O", 0.7854, 0.6376, 0.6319], ["O", 0.1964, 1.0, 0.9185], ["O", 0.8435, 0.1815, 0.6357], ["O", 0.5828, 0.5727, 0.7378], ["Ti", 0.1738, 0.6612, 0.9412], ["O", 0.4126, 0.5427, 0.8048], ["O", 0.7701, 0.3803, 0.8048], ["O", 0.9615, 0.0517, 0.9157], ["Zn", 0.3522, 0.4029, 0.7724], ["Ti", 0.7728, 0.1748, 0.6712], ["Zn", 0.5292, 0.1598, 0.7119], ["Ti", 0.6453, 0.6628, 0.6571], ["Ti", 0.2236, 0.0382, 0.7148], ["O", 0.0718, 0.4962, 0.7971], ["Ti", 0.1608, 0.1512, 0.9396], ["O", 0.5602, 0.7655, 0.8478], ["O", 0.0354, 0.6969, 0.9173], ["O", 0.0898, 0.8662, 0.7726], ["Zn", 0.6727, 0.4604, 0.7869], ["Zn", 0.0228, 0.9951, 0.7591], ["O", 0.9677, 0.2707, 0.8836], ["Ti", 0.0506, 0.179, 0.8839], ["O", 0.7985, 0.6615, 0.7825], ["O", 0.4624, 0.6607, 0.9109], ["O", 0.2647, 0.3877, 0.6843], ["O", 0.32, 0.7446, 0.8108], ["Ti", 0.5414, 0.6521, 0.8771], ["O", 0.8249, 0.1575, 0.9609], ["O", 0.0825, 0.741, 0.8162], ["O", 0.1423, 0.6003, 0.6923], ["Ti", 0.9436, 0.7845, 0.7022], ["O", 0.857, 0.3864, 0.6803], ["O", 0.6095, 0.1749, 0.6767], ["Zn", 0.8408, 0.4992, 0.9437]]}, "structure_after_r2scan": {"lattice_angstrom": [[9.567, 5.524, 0.0], [-9.567, 5.524, 0.0], [0.0, 0.0, 47.179]], "sites_fractional": [["Ga", 0.9979, 0.5014, 0.5932], ["Ga", 0.1665, 0.8351, 0.5955], ["Ga", 0.0034, 0.005, 0.5952], ["Ga", 0.1673, 0.3374, 0.5938], ["Ga", 0.3328, 0.6669, 0.5965], ["Ga", 0.3345, 0.1678, 0.5947], ["Ga", 0.4965, 0.4985, 0.5948], ["Ga", 0.6635, 0.8289, 0.5954], ["Ga", 0.4995, 0.9935, 0.596], ["Ga", 0.6671, 0.3327, 0.5925], ["Ga", 0.827, 0.6632, 0.5937], ["Ga", 0.8312, 0.1671, 0.5959], ["N", 0.168, 0.6696, 0.5818], ["N", 0.3346, 0.9992, 0.5818], ["N", 0.1688, 0.1702, 0.5807], ["N", 0.3332, 0.503, 0.5809], ["N", 0.4985, 0.8287, 0.581], ["N", 0.4995, 0.3339, 0.5811], ["N", 0.6625, 0.664, 0.5804], ["N", 0.8327, 0.9994, 0.5828], ["N", 0.6642, 0.1623, 0.5815], ["N", 0.8323, 0.5007, 0.5794], ["N", 0.9979, 0.8336, 0.5825], ["N", 0.997, 0.3332, 0.5812], ["Ga", 0.1678, 0.6677, 0.5401], ["Ga", 0.3341, 0.9999, 0.5402], ["Ga", 0.1673, 0.1674, 0.5397], ["Ga", 0.3337, 0.5012, 0.5398], ["Ga", 0.4995, 0.8323, 0.54], ["Ga", 0.4996, 0.3337, 0.5397], ["Ga", 0.6657, 0.6663, 0.5396], ["Ga", 0.833, 0.9997, 0.5405], ["Ga", 0.6662, 0.1652, 0.54], ["Ga", 0.8333, 0.5004, 0.5389], ["Ga", 0.9999, 0.8334, 0.5402], ["Ga", 0.9993, 0.333, 0.5398], ["N", 0.0, 0.5, 0.5261], ["N", 0.1667, 0.8333, 0.5261], ["N", 0.0, 0.0, 0.5261], ["N", 0.1667, 0.3333, 0.5261], ["N", 0.3333, 0.6667, 0.5261], ["N", 0.3333, 0.1667, 0.5261], ["N", 0.5, 0.5, 0.5261], ["N", 0.6667, 0.8333, 0.5261], ["N", 0.5, 0.0, 0.5261], ["N", 0.6667, 0.3333, 0.5261], ["N", 0.8333, 0.6667, 0.5261], ["N", 0.8333, 0.1667, 0.5261], ["Ga", 0.0, 0.5, 0.4846], ["Ga", 0.1667, 0.8333, 0.4846], ["Ga", 0.0, 0.0, 0.4846], ["Ga", 0.1667, 0.3333, 0.4846], ["Ga", 0.3333, 0.6667, 0.4846], ["Ga", 0.3333, 0.1667, 0.4846], ["Ga", 0.5, 0.5, 0.4846], ["Ga", 0.6667, 0.8333, 0.4846], ["Ga", 0.5, 0.0, 0.4846], ["Ga", 0.6667, 0.3333, 0.4846], ["Ga", 0.8333, 0.6667, 0.4846], ["Ga", 0.8333, 0.1667, 0.4846], ["N", 0.1667, 0.6667, 0.471], ["N", 0.3333, 1.0, 0.471], ["N", 0.1667, 0.1667, 0.471], ["N", 0.3333, 0.5, 0.471], ["N", 0.5, 0.8333, 0.471], ["N", 0.5, 0.3333, 0.471], ["N", 0.6667, 0.6667, 0.471], ["N", 0.8333, 1.0, 0.471], ["N", 0.6667, 0.1667, 0.471], ["N", 0.8333, 0.5, 0.471], ["N", 0.0, 0.8333, 0.471], ["N", 1.0, 0.3333, 0.471], ["Ga", 0.1667, 0.6667, 0.4296], ["Ga", 0.3333, 1.0, 0.4296], ["Ga", 0.1667, 0.1667, 0.4296], ["Ga", 0.3333, 0.5, 0.4296], ["Ga", 0.5, 0.8333, 0.4296], ["Ga", 0.5, 0.3333, 0.4296], ["Ga", 0.6667, 0.6667, 0.4296], ["Ga", 0.8333, 1.0, 0.4296], ["Ga", 0.6667, 0.1667, 0.4296], ["Ga", 0.8333, 0.5, 0.4296], ["Ga", 0.0, 0.8333, 0.4296], ["Ga", 1.0, 0.3333, 0.4296], ["N", 0.0, 0.5, 0.416], ["N", 0.1667, 0.8333, 0.416], ["N", 0.0, 0.0, 0.416], ["N", 0.1667, 0.3333, 0.416], ["N", 0.3333, 0.6667, 0.416], ["N", 0.3333, 0.1667, 0.416], ["N", 0.5, 0.5, 0.416], ["N", 0.6667, 0.8333, 0.416], ["N", 0.5, 0.0, 0.416], ["N", 0.6667, 0.3333, 0.416], ["N", 0.8333, 0.6667, 0.416], ["N", 0.8333, 0.1667, 0.416], ["Ga", 0.0, 0.5, 0.3745], ["Ga", 0.1667, 0.8333, 0.3745], ["Ga", 0.0, 0.0, 0.3745], ["Ga", 0.1667, 0.3333, 0.3745], ["Ga", 0.3333, 0.6667, 0.3745], ["Ga", 0.3333, 0.1667, 0.3745], ["Ga", 0.5, 0.5, 0.3745], ["Ga", 0.6667, 0.8333, 0.3745], ["Ga", 0.5, 0.0, 0.3745], ["Ga", 0.6667, 0.3333, 0.3745], ["Ga", 0.8333, 0.6667, 0.3745], ["Ga", 0.8333, 0.1667, 0.3745], ["N", 0.1667, 0.6667, 0.3609], ["N", 0.3333, 1.0, 0.3609], ["N", 0.1667, 0.1667, 0.3609], ["N", 0.3333, 0.5, 0.3609], ["N", 0.5, 0.8333, 0.3609], ["N", 0.5, 0.3333, 0.3609], ["N", 0.6667, 0.6667, 0.3609], ["N", 0.8333, 1.0, 0.3609], ["N", 0.6667, 0.1667, 0.3609], ["N", 0.8333, 0.5, 0.3609], ["N", 0.0, 0.8333, 0.3609], ["N", 1.0, 0.3333, 0.3609], ["H", 0.3333, 1.0, 0.3393], ["H", 0.1667, 0.1667, 0.3393], ["H", 0.3333, 0.5, 0.3393], ["H", 0.5, 0.8333, 0.3393], ["H", 0.6667, 0.6667, 0.3393], ["H", 0.6667, 0.1667, 0.3393], ["H", 0.8333, 0.5, 0.3393], ["H", 0.0, 0.8333, 0.3393], ["H", 1.0, 0.3333, 0.3393], ["Ga", 0.0013, 0.503, 0.0012], ["Ga", 0.1701, 0.8331, 0.0019], ["Ga", 0.0018, 0.0017, 0.001], ["Ga", 0.1712, 0.3335, 0.9994], ["Ga", 0.3321, 0.6663, 0.0001], ["Ga", 0.3359, 0.1659, 0.0013], ["Ga", 0.5016, 0.503, 0.9972], ["Ga", 0.67, 0.835, 0.9979], ["Ga", 0.5014, 0.0017, 0.0012], ["Ga", 0.666, 0.3311, 0.0007], ["Ga", 0.8322, 0.6654, 0.9989], ["Ga", 0.8315, 0.167, 0.9983], ["N", 0.1684, 0.6663, 0.0152], ["N", 0.3354, 0.0009, 0.0151], ["N", 0.1686, 0.1671, 0.0141], ["N", 0.3355, 0.5006, 0.0131], ["N", 0.5028, 0.833, 0.0123], ["N", 0.5009, 0.3366, 0.0128], ["N", 0.668, 0.6689, 0.0124], ["N", 0.834, 0.0019, 0.0127], ["N", 0.6692, 0.167, 0.0144], ["N", 0.8322, 0.5007, 0.0137], ["N", 0.9988, 0.8323, 0.0132], ["N", 0.0014, 0.3325, 0.0119], ["Ga", 0.1672, 0.6666, 0.0557], ["Ga", 0.3337, 0.0003, 0.0557], ["Ga", 0.167, 0.167, 0.0552], ["Ga", 0.334, 0.5, 0.0545], ["Ga", 0.5006, 0.8331, 0.0544], ["Ga", 0.5003, 0.3346, 0.0545], ["Ga", 0.6666, 0.6668, 0.0541], ["Ga", 0.8328, 0.0002, 0.0545], ["Ga", 0.6674, 0.1669, 0.0552], ["Ga", 0.8331, 0.5005, 0.0549], ["Ga", 0.9993, 0.8327, 0.0548], ["Ga", 0.0002, 0.3327, 0.0542], ["N", 0.0, 0.5, 0.0686], ["N", 0.1667, 0.8333, 0.0686], ["N", 0.0, 0.0, 0.0686], ["N", 0.1667, 0.3333, 0.0686], ["N", 0.3333, 0.6667, 0.0686], ["N", 0.3333, 0.1667, 0.0686], ["N", 0.5, 0.5, 0.0686], ["N", 0.6667, 0.8333, 0.0686], ["N", 0.5, 0.0, 0.0686], ["N", 0.6667, 0.3333, 0.0686], ["N", 0.8333, 0.6667, 0.0686], ["N", 0.8333, 0.1667, 0.0686], ["Ga", 0.0, 0.5, 0.1101], ["Ga", 0.1667, 0.8333, 0.1101], ["Ga", 0.0, 0.0, 0.1101], ["Ga", 0.1667, 0.3333, 0.1101], ["Ga", 0.3333, 0.6667, 0.1101], ["Ga", 0.3333, 0.1667, 0.1101], ["Ga", 0.5, 0.5, 0.1101], ["Ga", 0.6667, 0.8333, 0.1101], ["Ga", 0.5, 0.0, 0.1101], ["Ga", 0.6667, 0.3333, 0.1101], ["Ga", 0.8333, 0.6667, 0.1101], ["Ga", 0.8333, 0.1667, 0.1101], ["N", 0.1667, 0.6667, 0.1237], ["N", 0.3333, 1.0, 0.1237], ["N", 0.1667, 0.1667, 0.1237], ["N", 0.3333, 0.5, 0.1237], ["N", 0.5, 0.8333, 0.1237], ["N", 0.5, 0.3333, 0.1237], ["N", 0.6667, 0.6667, 0.1237], ["N", 0.8333, 1.0, 0.1237], ["N", 0.6667, 0.1667, 0.1237], ["N", 0.8333, 0.5, 0.1237], ["N", 0.0, 0.8333, 0.1237], ["N", 1.0, 0.3333, 0.1237], ["Ga", 0.1667, 0.6667, 0.1651], ["Ga", 0.3333, 1.0, 0.1651], ["Ga", 0.1667, 0.1667, 0.1651], ["Ga", 0.3333, 0.5, 0.1651], ["Ga", 0.5, 0.8333, 0.1651], ["Ga", 0.5, 0.3333, 0.1651], ["Ga", 0.6667, 0.6667, 0.1651], ["Ga", 0.8333, 1.0, 0.1651], ["Ga", 0.6667, 0.1667, 0.1651], ["Ga", 0.8333, 0.5, 0.1651], ["Ga", 0.0, 0.8333, 0.1651], ["Ga", 1.0, 0.3333, 0.1651], ["N", 0.0, 0.5, 0.1787], ["N", 0.1667, 0.8333, 0.1787], ["N", 0.0, 0.0, 0.1787], ["N", 0.1667, 0.3333, 0.1787], ["N", 0.3333, 0.6667, 0.1787], ["N", 0.3333, 0.1667, 0.1787], ["N", 0.5, 0.5, 0.1787], ["N", 0.6667, 0.8333, 0.1787], ["N", 0.5, 0.0, 0.1787], ["N", 0.6667, 0.3333, 0.1787], ["N", 0.8333, 0.6667, 0.1787], ["N", 0.8333, 0.1667, 0.1787], ["Ga", 0.0, 0.5, 0.2202], ["Ga", 0.1667, 0.8333, 0.2202], ["Ga", 0.0, 0.0, 0.2202], ["Ga", 0.1667, 0.3333, 0.2202], ["Ga", 0.3333, 0.6667, 0.2202], ["Ga", 0.3333, 0.1667, 0.2202], ["Ga", 0.5, 0.5, 0.2202], ["Ga", 0.6667, 0.8333, 0.2202], ["Ga", 0.5, 0.0, 0.2202], ["Ga", 0.6667, 0.3333, 0.2202], ["Ga", 0.8333, 0.6667, 0.2202], ["Ga", 0.8333, 0.1667, 0.2202], ["N", 0.1667, 0.6667, 0.2338], ["N", 0.3333, 1.0, 0.2338], ["N", 0.1667, 0.1667, 0.2338], ["N", 0.3333, 0.5, 0.2338], ["N", 0.5, 0.8333, 0.2338], ["N", 0.5, 0.3333, 0.2338], ["N", 0.6667, 0.6667, 0.2338], ["N", 0.8333, 1.0, 0.2338], ["N", 0.6667, 0.1667, 0.2338], ["N", 0.8333, 0.5, 0.2338], ["N", 0.0, 0.8333, 0.2338], ["N", 1.0, 0.3333, 0.2338], ["H", 0.3333, 1.0, 0.2554], ["H", 0.1667, 0.1667, 0.2554], ["H", 0.3333, 0.5, 0.2554], ["H", 0.5, 0.8333, 0.2554], ["H", 0.6667, 0.6667, 0.2554], ["H", 0.6667, 0.1667, 0.2554], ["H", 0.8333, 0.5, 0.2554], ["H", 0.0, 0.8333, 0.2554], ["H", 1.0, 0.3333, 0.2554], ["Ti", 0.7873, 0.0054, 0.9339], ["Ti", 0.4598, 0.6838, 0.8122], ["O", 0.7759, 0.7558, 0.6827], ["O", 0.4878, 0.6538, 0.6748], ["O", 0.9769, 0.4523, 0.8523], ["O", 0.3428, 0.9936, 0.7336], ["O", 0.1674, 0.2044, 0.9085], ["O", 0.3615, 0.9752, 0.7899], ["O", 0.3252, 0.1463, 0.962], ["O", 0.3078, 0.8346, 0.9184], ["Ti", 0.9016, 0.354, 0.818], ["Ti", 0.6642, 0.1956, 0.9345], ["O", 0.2106, 0.3898, 0.7503], ["Zn", 0.0132, 0.8343, 0.9457], ["O", 0.1723, 0.3605, 0.6324], ["O", 0.9885, 0.4292, 0.7368], ["Zn", 0.3322, 0.504, 0.9407], ["O", 0.3043, 0.6477, 0.9614], ["O", 0.6837, 0.3415, 0.6311], ["O", 0.1734, 0.2356, 0.8071], ["O", 0.4081, 0.8632, 0.6887], ["Ti", 0.9687, 0.5098, 0.7044], ["O", 0.2028, 0.7456, 0.8671], ["O", 0.8337, 0.5593, 0.7232], ["O", 0.1408, 0.1072, 0.7355], ["O", 0.1688, 0.8509, 0.6359], ["O", 0.5747, 0.7508, 0.7839], ["Zn", 0.6814, 0.7033, 0.7586], ["O", 0.0998, 0.2301, 0.8552], ["O", 0.6968, 0.8472, 0.9578], ["O", 0.179, 0.8333, 0.9636], ["Ti", 0.6359, 0.4382, 0.7169], ["O", 0.9391, 0.6381, 0.6769], ["O", 0.8852, 0.1801, 0.8143], ["O", 0.6397, 0.9959, 0.9163], ["O", 0.6901, 0.9733, 0.68], ["O", 0.8915, 0.9896, 0.8554], ["Ti", 0.3553, 0.0082, 0.9392], ["O", 0.9527, 0.165, 0.6909], ["O", 0.004, 0.5302, 0.963], ["Zn", 0.1352, 0.2704, 0.7158], ["Zn", 0.0348, 0.1989, 0.6529], ["O", 0.4951, 0.1378, 0.9172], ["O", 0.4189, 0.4218, 0.8631], ["O", 0.8551, 0.8451, 0.7337], ["O", 0.0488, 0.0425, 0.6338], ["Zn", 0.4341, 0.1368, 0.7647], ["O", 0.5653, 0.2602, 0.7284], ["O", 0.9845, 0.5341, 0.6311], ["Ti", 0.1532, 0.6215, 0.8396], ["O", 0.4633, 0.3019, 0.7822], ["O", 0.2297, 0.6877, 0.7558], ["O", 0.51, 0.9537, 0.6334], ["Ti", 0.2229, 0.8098, 0.7868], ["O", 0.8309, 0.6667, 0.9584], ["O", 0.0153, 0.0124, 0.9612], ["Zn", 0.964, 0.39, 0.8929], ["O", 0.7907, 0.3469, 0.9141], ["Zn", 0.514, 0.2643, 0.6561], ["Ti", 0.1453, 0.8277, 0.8943], ["Ti", 0.9305, 0.7556, 0.8048], ["O", 0.6465, 0.7912, 0.6338], ["O", 0.0323, 0.8706, 0.8747], ["Ti", 0.1768, 0.0063, 0.6533], ["O", 0.2478, 0.5214, 0.8501], ["O", 0.6928, 0.6736, 0.8947], ["O", 0.2005, 0.3199, 0.9606], ["Ti", 0.8488, 0.8171, 0.8703], ["Zn", 0.8492, 0.9556, 0.6966], ["O", 0.8297, 0.7216, 0.839], ["Zn", 0.4712, 0.8211, 0.9132], ["Zn", 0.2678, 0.7685, 0.7177], ["O", 0.9476, 0.9456, 0.8009], ["O", 0.3398, 0.1585, 0.6337], ["O", 0.5061, 0.5284, 0.9586], ["O", 0.3092, 0.0891, 0.684], ["O", 0.6782, 0.3253, 0.9621], ["Ti", 0.9981, 0.1114, 0.8219], ["Ti", 0.5135, 0.8448, 0.6617], ["O", 0.094, 0.8011, 0.719], ["Zn", 0.1573, 0.6764, 0.6532], ["Ti", 0.3267, 0.4921, 0.6564], ["Ti", 0.2708, 0.3808, 0.839], ["O", 0.0487, 0.9427, 0.685], ["O", 0.4729, 0.4895, 0.6345], ["Ti", 0.8234, 0.4998, 0.6504], ["O", 0.1316, 0.5155, 0.9147], ["O", 0.3173, 0.6578, 0.6367], ["Ti", 0.1323, 0.4936, 0.7612], ["O", 0.6303, 0.4577, 0.6763], ["O", 0.4983, 0.022, 0.963], ["Zn", 0.6682, 0.6679, 0.9379], ["O", 0.7796, 0.6259, 0.6319], ["O", 0.1891, 0.9851, 0.9203], ["O", 0.8467, 0.1752, 0.6354], ["O", 0.578, 0.5317, 0.7369], ["Ti", 0.1573, 0.6431, 0.9395], ["O", 0.379, 0.4954, 0.8064], ["O", 0.7626, 0.3648, 0.8045], ["O", 0.8844, 0.9475, 0.9097], ["Zn", 0.3197, 0.3449, 0.7765], ["Ti", 0.7728, 0.1658, 0.6708], ["Zn", 0.4827, 0.0778, 0.7043], ["Ti", 0.6398, 0.6503, 0.6572], ["Ti", 0.1949, 0.0009, 0.7152], ["O", 0.0642, 0.4644, 0.7973], ["Ti", 0.1775, 0.1544, 0.9432], ["O", 0.5497, 0.7199, 0.8484], ["O", 0.0227, 0.6902, 0.917], ["O", 0.0778, 0.8413, 0.7751], ["Zn", 0.6504, 0.4339, 0.789], ["Zn", 0.0062, 0.9642, 0.7616], ["O", 0.9103, 0.1928, 0.9016], ["Ti", 0.0021, 0.1193, 0.8869], ["O", 0.7819, 0.6328, 0.7843], ["O", 0.4345, 0.6349, 0.908], ["O", 0.2593, 0.3753, 0.6847], ["O", 0.3064, 0.7184, 0.812], ["Ti", 0.514, 0.6002, 0.8769], ["O", 0.8068, 0.1488, 0.9588], ["O", 0.0663, 0.7058, 0.8169], ["O", 0.149, 0.6018, 0.6913], ["Ti", 0.9136, 0.7448, 0.7068], ["O", 0.8629, 0.3722, 0.6797], ["O", 0.6103, 0.1638, 0.6743], ["Zn", 0.8364, 0.4989, 0.9417]]}, "definitions": "The barrier for holes is the channel's valence edge less the insulator's, and that for electrons is the insulator's conduction edge less the channel's. By our own rule, the glass's valence edge passes over one filled level for every 20 anions, which in oxides usually puts it 0.2 to 0.7 eV under the highest, and with nitrogen can put it further. Its conduction edge passes over up to as many empty levels that are spread over fewer than ten atoms.", "notes_on_the_results": {"known_limit": "Against 12 measured cases on GaN and SiC, ten of this method's conduction edges were within about 0.8 eV, as often high as low. MgO's was about 3 eV too low, and that of an oxide of Al and Ti 1.5 eV too high. So a change in the barrier for electrons between insulators was no better than predicting none. "}, "run_times": ["r²SCAN and HSE06 on the channel's crystal (4 atoms): 11 s on 16 vCPUs (Intel Xeon).", "melt, quench and vibrations of the glass with PET-MAD, 6 runs (117 atoms): 964 to 1,126 s each on 4 vCPUs (Intel Xeon).", "r²SCAN relaxation of the glass in the DFT code, 6 runs (117 atoms): 205 to 996 s each on 16 vCPUs (AMD EPYC, Intel Xeon).", "levels of the glass in the DFT code, once with HSE06 and twice with dielectric-dependent PBE0, 6 runs (117 atoms): 366 to 647 s each on 16 vCPUs (AMD EPYC, Intel Xeon).", "melt and quench of the insulator on the channel with PET-MAD, 10 runs (294 atoms): 1,125 to 1,702 s each on 16 vCPUs (AMD EPYC).", "r²SCAN relaxation of the stack in the DFT code, 10 runs (384 atoms): 372 to 814 s each on 16 vCPUs (AMD EPYC, Intel Xeon)."]}